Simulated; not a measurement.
{"formula": "Sr3Rh2Zn", "space_group": "R-3c", "property": "plasma frequency and Fermi velocity", "method": {"name": "r²SCAN", "program": "The DFT code and BoltzTraP2 26.3.1", "known_error": "In our tests on 28 metals, its plasma frequencies missed the measured ones by 13% in the median and were mostly too high, most of all in the magnets Fe and FeSn, at 1.7 and 2.6 times the measured."}, "notes": ["BoltzTraP2 interpolated the bands from 11362 irreducible k-points. The sums over the Fermi surface are at 300 K, without spin–orbit coupling. The plasma frequency is Drude's, unscreened. All electrons are taken to have one mean free path λ, which isn't calculated. Correlations that make electrons heavier are left out."], "values": {"plasma_frequency_eV": 2.52, "rms_fermi_velocity_1e5_m_per_s": 4.52, "resistivity_times_mean_free_path_1e-16_ohm_m2": 39.8, "lowest_plasma_frequency_eV": 1.88, "highest_plasma_frequency_eV": 3.45, "resistivity_times_mean_free_path_along_best_axis_1e-16_ohm_m2": 22.1, "resistivity_times_mean_free_path_along_worst_axis_1e-16_ohm_m2": 66.3}, "structure": {"cell": {"a": 8.779, "c": 14.918}, "sites": [["Sr", "18e", 0.3198, 0, 0.25], ["Rh", "12c", 0, 0, 0.1628], ["Zn", "6b", 0, 0, 0]], "relaxed_in": "r²SCAN", "starting_structure": "a calculated one from the Alexandria database"}, "ground_state": {"method": "r²SCAN", "program": "dft", "energy_above_hull_meV_per_atom": 42, "magnetic_order": "none"}, "notes_on_the_results": {"notes": ["The plasma frequency is 1.88 eV in the ab plane and 3.45 along c, with a root mean square of 2.52. On their own k-mesh, these sums have 0.33 states per eV and atom at the Fermi level.", "The resistivity times λ is 66.3 × 10⁻¹⁶ Ω m² in the ab plane and 22.1 along c, with a harmonic mean of 39.8."]}, "run_times": {"this_property": ["r²SCAN single point with band energies, 24 runs (12 atoms, 175 k-points): from 10 s (bands at 35 k-points) to 82 s (bands at 1,163 k-points) on 16 vCPUs (AMD EPYC), summing to 20 min.", "BoltzTraP2, band interpolation and Boltzmann transport, 5 runs (12 atoms, 6 bands): from 2 s (80 irreducible k-points) to 16 s (1,513 irreducible k-points) on 4 vCPUs (AMD EPYC), summing to 28 s.", "BoltzTraP2, band interpolation and Boltzmann transport, 2 runs (12 atoms, 6 bands): 79 s (3,488 irreducible k-points) and 9.4 min (11,362 irreducible k-points) on 32 vCPUs (AMD EPYC).", "Together these used 11 vCPU-hours."]}}